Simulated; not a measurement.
{"formula": "C6H14N4O6", "space_group": "P2_1/c", "property": "relaxed structure and formation energy", "method": {"name": "r²SCAN+rVV10", "program": "dft", "known_error": "On molecular and organic crystals with hydrogen in our tests, none with a Hubbard U, it put 14 formation energies 0.1 eV per atom below their measured enthalpies, and made volumes 5% too small, on average. Its competing phases and elements may have used any of our builds. Put on one zero, their energies agreed within 0.13 meV per atom in nine of ten, but about one magnetic run in fifty ended in another state."}, "notes": ["The hull is built from a list of measured and predicted phases of these elements, in the same method. Most of those were relaxed by a learned potential and then loosely by DFT, which in a few left the potential's cell as it was.", "The formation energy leaves out zero-point energy, which matters with so much hydrogen, and in our tests those of compounds rich in N–H bonds lay 0.06 to 0.19 eV per atom below their measured enthalpies.", "The cohesive energy is relative to free atoms, and not to free molecules.", "An organic compound can lie far above the hull and still keep, since its bonds change only over high barriers.", "The groups are judged by their atoms' distances, and leave out bonds to metals.", "A label such as C1 counts that element's sites, in the structure's order.", "The formation energy is relative to graphite, H₂ molecules, O₂ molecules and N₂ molecules.", "In a crystal of molecules, the gap in r²SCAN+rVV10 was typically 35 to 45% narrower than by G₀W₀ in our tests."], "structure": {"cell": {"a": 4.914, "b": 10.496, "c": 10.011, "beta": 106.05}, "sites": [["C", "4e", 0.0641, 0.1584, 0.2352], ["C", "4e", 0.3395, 0.0895, 0.0787], ["C", "4e", 0.4027, 0.5359, 0.0353], ["H", "4e", 0.0661, 0.6569, 0.7468], ["H", "4e", 0.1448, 0.5092, 0.1545], ["H", "4e", 0.168, 0.7293, 0.1432], ["H", "4e", 0.2304, 0.2219, 0.6182], ["H", "4e", 0.1933, 0.0518, -0.016], ["H", "4e", 0.4165, 0.0114, 0.1508], ["H", "4e", 0.5165, 0.1338, 0.051], ["O", "4e", 0.0457, 0.0433, 0.2721], ["O", "4e", 0.2825, 0.0396, 0.6053], ["O", "4e", 0.3703, 0.651, 0.0242], ["N", "4e", 0.0543, 0.747, 0.7102], ["N", "4e", 0.2073, 0.1859, 0.1432]], "relaxed_in": "r²SCAN+rVV10", "before_relaxation": {"source": "a measured one from the Crystallography Open Database", "space_group": "P2_1/c", "cell": {"a": 5.146, "b": 10.555, "c": 10.313, "beta": 101.83}, "sites": [["C", "4e", 0.0588, 0.1624, 0.2357], ["C", "4e", 0.3368, 0.0927, 0.0849], ["C", "4e", 0.4063, 0.5367, 0.0349], ["H", "4e", 0.064, 0.671, 0.74], ["H", "4e", 0.159, 0.514, 0.151], ["H", "4e", 0.169, 0.734, 0.152], ["H", "4e", 0.221, 0.236, 0.629], ["H", "4e", 0.222, 0.047, 0.021], ["H", "4e", 0.406, 0.028, 0.139], ["H", "4e", 0.453, 0.13, 0.034], ["O", "4e", 0.0377, 0.0493, 0.2721], ["O", "4e", 0.2835, 0.0363, 0.6038], ["O", "4e", 0.3809, 0.6501, 0.0248], ["N", "4e", 0.0593, 0.7438, 0.7122], ["N", "4e", 0.2026, 0.1884, 0.1463]]}}, "values": {"formation_energy_eV_per_atom": -0.614, "energy_above_hull_meV_per_atom": 110, "cohesive_energy_eV_per_atom": 4.45, "band_gap_eV": 3.55, "gap_is_direct": true, "least_direct_gap_eV": 3.55, "density_g_per_cm3": 1.59, "volume_Å3_per_atom": 8.27, "magnetic_order": "none", "covalent_groups_of_non_metals_per_formula_unit": {"C2H6N2O": 2, "C2H2O4": 1}, "dimensions_of_bonding": 0, "is_polar": false, "nearest_neighbours_Å": {"H–N": 1.01, "H–O": 1.07, "C–H": 1.09, "C–O": 1.22}, "neighbours": {"C1": "1 O at 1.27 Å and 2 N at 1.34 Å", "C2": "3 H at 1.09 Å and 1 N at 1.45 Å", "C3": "2 O at 1.22 and 1.30 Å (126° apart) and 1 C at 1.54 Å", "H1": "1 N at 1.01 Å, facing 1 O at 2.12 Å (N–H···O 166°)", "H2": "2 O at 1.07 and 1.39 Å (166° apart)", "H3 and H4": "1 N at 1.01 to 1.02 Å, facing 1 O at 1.93 to 1.94 Å (N–H···O 169 to 170°)", "H5, H6 and H7": "1 C at 1.09 Å", "O1": "1 C at 1.27 Å and 1 H at 1.39 Å", "O2": "1 H at 1.07 Å and 1 C at 1.30 Å", "O3": "1 C at 1.22 Å", "N1": "2 H at 1.01 and 1.02 Å (119° apart) and 1 C at 1.34 Å", "N2": "1 H at 1.01 Å and 2 C at 1.34 and 1.45 Å (C–N–C 123°)"}, "lowest_mixture_of_other_formulas": [{"formula": "NH4CH2O2N", "space_group": "Ibam", "share_of_atoms": 0.55, "formation_energy_eV_per_atom": -0.731, "structure_is_from": "the Materials Project"}, {"formula": "NH4HCO3", "space_group": "Pccn", "share_of_atoms": 0.333, "formation_energy_eV_per_atom": -0.965, "structure_is_from": "the Materials Project"}, {"formula": "C", "share_of_atoms": 0.117}], "energy_above_that_mixture_meV_per_atom": 110}, "measured": ["Measured at 300 K: a = 5.146 Å, b = 10.555 Å, c = 10.313 Å and β = 101.83° (Jones et al., CrystEngComm, 2014; COD 7214491). The relaxed volume is 9.5% smaller. In the measured cell, the relaxed fractional coordinates put every atom but H within 0.08 Å of its measured place, and every H within 0.39 Å. A measured place of H is often rough, above all where it was found with X-rays, which hardly see H and put it too near the atom that it is bonded to.", "Measured: volume 9.32 Å³/atom (200 K, diffraction)."], "notes_on_the_results": {"notes": ["DFT reaches this structure both by itself and after a learned potential has taken the relaxation's first steps. No distortion of lower symmetry was looked for, except any that an order of spins or orbitals brings, so the crystal may be unstable against one.", "Its volume ends 10% smaller than in the measured structure from which it began. The calculation leaves out thermal and zero-point expansion.", "The strongest bonds, judged by their lengths, form separate C₆H₁₄O₆N₄ groups, and the shortest contact between those is H–O at 1.94 Å. Between atoms other than H it is C–O at 2.86 Å.", "Another structure of this formula, a measured one (COD 2101616) in space group P2_1/c too, made of separate CH₄ON₂ and C₄H₆O₄ groups, lies 39 meV per atom below the crystal. That structure has a formation energy of −0.652 eV per atom and 8.8 Å³ per atom, and is listed with 60 atoms in its primitive cell. On its own mesh of k-points, that structure's gap is 5.2 eV in r²SCAN+rVV10.", "The relaxed crystal is itself among the listed phases, and the Materials Project or the COD lists a sample in its space group.", "No moments survive from a start with parallel spins.", "The band gap is direct, at the zone-boundary point k = (0.5, 0, 0). The conduction bands are as low at a point near k = (0.4, 0, −0.72), to within 0.01 eV. Here k is in the reciprocal axes of the conventional cell."]}, "run_times": {"relaxation_and_ground_state": ["The learned potential PET-MAD, first guess at the structure, which DFT may not use (60 atoms): 30 s on 4 vCPUs (AMD EPYC).", "r²SCAN+rVV10 single point, 2 runs (60 atoms, 20 k-points, spin-polarised): 10 to 12 s each on 16 vCPUs (AMD EPYC).", "r²SCAN+rVV10 relaxation, 5 runs (60 atoms): from 9 s (16 k-points, 2 steps) to 23 s (20 k-points, 13 steps) on 16 vCPUs (AMD EPYC), summing to 76 s.", "r²SCAN+rVV10 single point with band energies, 3 runs (60 atoms, 24 k-points): from 6 s (bands at 11 k-points) to 18 s (bands at 74 k-points) on 16 vCPUs (AMD EPYC), summing to 35 s.", "Together these used 37 vCPU-minutes."]}}